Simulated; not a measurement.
{"formula": "Ga0.378Al0.622Sb", "space_group": "F-43m", "property": "random alloy", "of": {"alloy": "Ga1-xAlxSb", "x": 0.622}, "method": {"name": "r²SCAN+rVV10 on a special quasirandom cell of 90 atoms, at 0 K and without the entropy of mixing; the gap is HSE06's without spin–orbit coupling, self-consistent on one k-point, plus what a dense mesh adds in the end members, and with degenerate band edges averaged", "program": "The DFT code, and icet 4.0 for the arrangement", "known_error": "In our tests on 14 alloys of tetrahedral semiconductors, the gap (with spin–orbit coupling, where that was calculated) was on average 0.2 eV narrower than the measured one (mostly at low temperature); outside the nitrides the bowing was on average 0.1 eV off, and usually too small; and six alloys' interaction parameters lay on average 0.03 eV from those fitted to phase diagrams, usually above."}, "notes": ["A point with no name holds a band edge of an end member, and in the alloy may lie on a valley's slope.", "The gap with spin–orbit coupling is HSE06's, less the 0.21 eV that the coupling takes from the end members' gaps in r²SCAN+rVV10, in proportion.", "The distances are means over each shared site's 4 nearest atoms.", "The formation energy is relative to α-Ga, fcc Al and rhombohedral Sb.", "Our list of phases has no other structure of this formula, so none was compared.", "Coordinates of k are in the reciprocal axes of the conventional cell."], "values": {"band_gap_eV": 1.52, "band_gap_with_spin_orbit_eV": 1.31, "gap_type": "indirect", "valence_top_at": "Γ", "conduction_bottom_at": "L", "least_direct_gap_eV": 1.64, "gaps_to_the_conduction_edge_at_other_points_eV": {"near k = (0.39, 0.39, 0.39)": 1.61, "near k = (0.89, 0, 0)": 1.62}, "bowing_at_this_x_eV": 0.39, "end_members_gaps_in_this_structure_eV": {"GaSb": 0.87, "AlSb": 1.76}, "mixing_energy_meV_per_atom": 3.3, "interaction_parameter_eV_per_shared_site": 0.028, "formation_energy_eV_per_atom": -0.222, "density_g_per_cm3": 4.73, "volume_Å3_per_atom": 28.92, "volume_above_vegards_law_percent": 0.0, "mean_nearest_neighbour_distances_Å": {"Ga–Sb": 2.65, "Al–Sb": 2.66}}, "structure": {"cell": {"a": 6.139}, "sites": [[{"Ga": 0.378, "Al": 0.622}, "4a", 0, 0, 0], ["Sb", "4c", 0.25, 0.25, 0.25]], "relaxed_in": "r²SCAN+rVV10", "starting_structure": "one between the relaxed GaSb and AlSb, both begun in the structure of GaSb, which is a calculated one from the Materials Project"}, "ground_state": {"method": "r²SCAN+rVV10", "program": "dft", "energy_above_hull_meV_per_atom": 3}, "notes_on_the_results": {"notes": ["The bowing is of the gap from Γ to L, which is 1.04 eV in GaSb and 1.97 in AlSb.", "The structure is the supercell's average, in GaSb's symmetry, and the atoms lie up to 0.02 Å from its sites. A learned potential took the relaxation's first steps, and DFT finished it."]}, "run_times": {"this_property": ["r²SCAN+rVV10 single point, 7 runs (2 atoms): from 2 s (6×6×6 k-mesh) to 8 s (9×9×9 k-mesh) on 4 vCPUs, summing to 36 s.", "r²SCAN+rVV10 relaxation, 2 runs (2 atoms, 4 steps): 5 s (6×6×6 k-mesh) and 8 s (7×7×7 k-mesh) on 4 vCPUs.", "r²SCAN+rVV10 relaxation (90 atoms, 2×2×2 k-mesh, 4 steps): 8.3 min on 16 vCPUs (AMD EPYC).", "r²SCAN+rVV10 single point with band energies, 6 runs (2 atoms): from 2 s (6×6×6 k-mesh, bands at 46 k-points) to 14 s (7×7×7 k-mesh, bands at 83 k-points) on 4 vCPUs, summing to 31 s.", "r²SCAN+rVV10 single point with band energies (90 atoms, 1 k-point, bands at 16 k-points): 9.0 min on 16 vCPUs (AMD EPYC).", "r²SCAN+rVV10+SOC single point with band energies, 4 runs (2 atoms): from 7 s (6×6×6 k-mesh, bands at 8 k-points) to 12 s (6×6×6 k-mesh, with a search for the band edges) on 4 vCPUs, summing to 36 s.", "The learned potential PET-MAD, first guess at the structure, which DFT may not use (2 atoms): 13 s on 4 vCPUs (AMD EPYC).", "The learned potential PET-MAD, relaxations of the shaken end members, with the choice of their supercell (90 atoms): 48 s on 4 vCPUs (AMD EPYC).", "HSE06 single point with band energies, 4 runs (2 atoms, bands at 5 k-points): from 13 s (45 k-points) to 19 s (6×6×6 k-mesh) on 16 vCPUs (AMD EPYC), summing to 63 s.", "icet and the learned potential PET-MAD, search for a special quasirandom structure, and its relaxation to start DFT from (90 atoms): 35 s on 4 vCPUs (AMD EPYC).", "HSE06 single point with unfolded bands (90 atoms, 1 k-point, bands at 5 k-points): 23 min on 32 vCPUs (AMD EPYC).", "Together these used 17 vCPU-hours.", "Of these, the runs added for a random alloy's supercell used 17 vCPU-hours.", "Its runs, timed or not, include those on its pure end members."]}}